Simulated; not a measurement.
{"material": "amorphous SiO₂/largely crystalline HfO₂ with an oxide layer of 75% Gd and 25% Th", "family": "dipole layers between amorphous silica and largely crystalline hafnia", "design": {"dopant": "Gd", "codopant": "Th", "share": 25}, "added_cations_1e14_per_cm2": {"Gd": 5.44, "Th": 1.81}, "method": "Learned potentials made this structure. NEP89 quenched the two films, and PET-MAD relaxed them, and then, with every mass set to 25 u, melted the middle of the stack at 5000 K, held it at 3200 K for 4.5 ps, cooled it to 1400 K in 9 ps and then to 100 K, and relaxed it. r²SCAN in VASP at 420 eV (PAW, Γ point, dipole correction) then relaxed it for up to 12 steps, towards 0.12 eV/Å. Atoms tagged 0 stayed where the potentials put them, and those tagged 2 moved as one body. A threshold shift is the vacuum step of a blank, which is the same stack with a layer of HfO₂, less this stack's. The learned potential is poor for open 4f shells, so it melted Y in place of Gd, and only the DFT relaxation tells the two apart. There Gd is trivalent, with its 4f electrons held in the core, so their levels are left out of the gap. Our DFT code has no PAW file of Eu, Gd or Yb with 4f in the core, so VASP calculated these cells. The undoped ones are our DFT code's.", "check_against_measurements": "This method missed its check: for six elements, differences between mean shifts were 0.32 V off, where 0.25 was allowed and predicting no change gives 0.44. That supports a large change's direction, and not its size. The other quantities are unchecked. Measured with Gd alone, in other stacks: about −0.35 V from a cap of unknown dose, though +0.11 V without the gate's silicon overlayer (Caraveo-Frescas et al., Applied Physics Letters, 2012). No measured shift was compared for Th.", "limits": "There is no silicon channel, gate metal or fixed charge, and the layer was put at the interface by hand. The potentials have no explicit long-range electrostatics. PET-MAD's energies favour large dipoles more than r²SCAN's do, so it probably exaggerates differences between layers. The slab's free faces can set its gap. The melt's height is fixed by an assumed volume for each oxide, which the added thickness mostly repeats.", "note": "This is one small glass. Its step scatters from glass to glass by 0.6 to 1.2 V, depending on the layer, so only the mean of many is a prediction. A state's shares are of its weight inside VASP's PAW spheres, and another division would give other shares.", "zero_of_the_shifts": "The blank only adds HfO₂ to HfO₂, which should shift nothing, yet its vacuum step lies 0.26 ± 0.05 V from that of the stack with no layer, for an unknown cause. So the zero of these shifts is unsure by about that much, and those from the blank were mostly more negative than the measured ones.", "threshold_shift_of_all_cells_V": {"mean": -0.355, "standard_error": 0.073, "cells": 128, "mean_from_the_stack_with_no_layer": -0.09}, "r2SCAN": {"vacuum_step_hafnia_less_silica_eV": -0.387, "slab_gap_eV": 4.324, "highest_filled_state_shares": {"O": 0.94, "Si": 0.0, "Hf": 0.06, "Th": 0.0, "Gd": 0.0}, "lowest_empty_state_shares": {"O": 0.37, "Si": 0.19, "Hf": 0.04, "Th": 0.03, "Gd": 0.37}, "threshold_shift_V": -1.198, "largest_force_left_eV_per_angstrom": 0.261, "dopants": {"Gd": {"effective_coordination_number": 5.05, "oxygen_bond_angstrom": 2.271, "share_of_its_oxygens_on_Si": 0.36, "share_of_its_oxygens_on_Hf": 0.6}, "Th": {"effective_coordination_number": 5.49, "oxygen_bond_angstrom": 2.319, "share_of_its_oxygens_on_Si": 0.14, "share_of_its_oxygens_on_Hf": 0.71}}, "Si_O_Si_bridges": 43, "oxygens_on_one_Si": 10, "O_O_bonds": 0}, "structure_from_the_learned_potentials": {"cell_angstrom": [10.5, 10.5, 29.0], "elements": "O O Si O O O O Si O O O Si O O O Si O Si Si O O O O O O O Si O Si Si O O O Si O O Si O Si O Si O O O O Si O O Si O Si O O O O Si O O Si O O Si Si O O Si Si O Si Si O O O Hf O Hf O Hf Hf Hf Hf Hf O O O O O Hf O O O O O O O Hf O Hf O Hf O Hf O O Hf O Hf O Hf O O O Hf O O O O Hf O O O O O Hf O Hf Hf O O O Hf O Hf O O O O Hf O Hf O O O O Th Gd O Gd Gd O Gd Gd O O O Gd O Th O O O O O O O", "tags": "011101100111100111110100110110010101000001100110000011000111101100001101111222121222221211121211222122211122121111222122121211211211111122222121111111111111111111111", "positions_angstrom": [[8.967, 6.445, 8.049], [10.208, 8.116, 13.928], [1.355, 3.1, 11.659], [4.995, 6.909, 9.514], [9.405, 0.626, 7.935], [8.375, 6.387, 12.137], [9.269, 4.863, 10.241], [9.169, 3.607, 6.18], [5.308, 5.463, 5.222], [5.347, 2.946, 13.171], [8.892, 9.968, 15.428], [7.132, 7.137, 12.919], [1.765, 8.996, 11.974], [7.286, 8.563, 7.813], [1.901, 3.538, 7.462], [9.22, 1.178, 11.956], [8.856, 0.622, 10.47], [2.033, 4.292, 8.876], [9.847, 10.439, 9.363], [2.847, 9.305, 9.445], [4.008, 9.13, 7.302], [3.606, 4.765, 9.102], [6.119, 5.39, 7.654], [0.86, 5.498, 8.722], [5.599, 9.445, 10.414], [1.449, 0.105, 14.908], [3.455, 10.267, 8.297], [6.634, 6.098, 14.05], [2.139, 9.93, 10.768], [6.698, 5.622, 6.102], [3.082, 10.198, 5.14], [0.821, 0.152, 10.05], [2.336, 0.606, 7.474], [9.066, 9.26, 13.954], [7.866, 4.524, 5.755], [9.524, 10.442, 12.934], [9.377, 0.523, 6.308], [7.292, 7.122, 5.746], [1.704, 3.716, 5.86], [3.676, 7.601, 5.006], [1.979, 0.696, 5.879], [10.499, 2.203, 11.891], [5.848, 7.317, 11.943], [3.804, 6.419, 7.186], [4.608, 0.813, 8.82], [6.872, 6.13, 15.704], [5.864, 1.573, 11.002], [8.884, 2.026, 5.856], [8.414, 7.812, 8.724], [9.402, 3.874, 7.765], [4.685, 5.792, 8.377], [0.396, 0.261, 5.731], [1.689, 3.209, 10.047], [2.563, 2.587, 12.64], [2.661, 4.949, 5.297], [9.754, 5.168, 8.67], [0.123, 4.007, 5.498], [9.205, 4.291, 13.028], [6.494, 2.61, 12.092], [5.493, 6.621, 16.302], [7.495, 7.554, 10.028], [7.172, 8.71, 6.179], [8.447, 4.791, 11.662], [3.468, 0.406, 11.231], [8.358, 9.813, 5.81], [4.127, 9.036, 5.685], [3.829, 6.07, 5.603], [2.122, 2.226, 5.303], [5.945, 7.861, 10.402], [4.913, 0.429, 10.399], [5.762, 9.239, 5.513], [9.612, 8.827, 9.14], [7.448, 4.691, 16.172], [0.333, 0.215, 16.502], [1.381, 4.665, 12.11], [3.831, 9.469, 22.459], [0.33, 5.588, 23.939], [2.078, 1.633, 23.562], [8.726, 8.43, 17.304], [7.327, 4.225, 22.469], [9.293, 5.786, 19.788], [2.08, 6.885, 23.567], [9.069, 5.635, 21.987], [7.331, 8.033, 23.994], [9.067, 0.384, 21.976], [0.329, 8.031, 23.99], [3.654, 9.788, 20.289], [0.329, 4.222, 22.464], [7.36, 9.914, 20.273], [0.175, 2.276, 16.733], [8.633, 2.255, 19.114], [5.582, 8.355, 22.178], [7.364, 4.756, 20.062], [2.078, 5.634, 21.984], [0.718, 6.689, 19.497], [5.549, 9.334, 19.379], [7.327, 2.78, 23.991], [7.329, 9.471, 22.459], [9.076, 3.109, 22.175], [0.113, 2.992, 18.646], [9.078, 8.355, 22.175], [0.328, 9.47, 22.46], [7.324, 0.338, 23.933], [9.312, 4.541, 18.143], [2.143, 5.656, 15.933], [0.397, 9.691, 20.274], [9.075, 1.634, 23.561], [5.577, 3.108, 22.178], [1.998, 0.736, 19.941], [5.58, 5.637, 21.985], [2.301, 2.527, 19.061], [6.734, 9.301, 17.533], [7.089, 0.668, 16.701], [8.07, 2.343, 16.412], [3.83, 0.335, 23.932], [2.081, 3.105, 22.172], [0.329, 2.778, 23.984], [9.118, 0.385, 19.875], [5.576, 0.385, 21.974], [3.83, 8.03, 23.989], [0.309, 4.324, 20.312], [2.079, 8.355, 22.175], [8.655, 7.388, 18.924], [5.581, 6.884, 23.572], [5.525, 4.474, 18.188], [5.398, 5.655, 19.81], [5.577, 1.631, 23.562], [5.872, 0.277, 15.264], [3.898, 4.34, 20.394], [0.321, 0.338, 23.932], [7.335, 3.525, 18.054], [2.034, 4.734, 17.786], [2.156, 5.218, 19.791], [0.233, 1.664, 20.163], [1.622, 0.093, 18.055], [3.475, 6.66, 19.359], [7.326, 5.588, 23.949], [9.078, 6.885, 23.571], [3.826, 2.777, 23.991], [3.829, 4.222, 22.466], [2.076, 0.382, 21.979], [3.552, 1.603, 16.127], [3.829, 5.587, 23.941], [2.303, 6.353, 13.902], [2.072, 8.319, 18.503], [1.951, 8.615, 14.122], [8.075, 7.206, 15.901], [3.527, 4.552, 13.201], [3.856, 3.091, 17.538], [5.951, 7.507, 19.595], [0.145, 6.045, 13.25], [9.279, 3.669, 15.308], [3.932, 9.36, 14.209], [2.648, 7.555, 16.32], [0.213, 8.627, 16.984], [4.933, 8.669, 16.046], [0.293, 5.221, 15.277], [3.858, 1.069, 14.187], [6.014, 1.856, 17.933], [4.148, 9.249, 17.903], [9.045, 10.461, 17.875], [7.026, 4.038, 11.43], [3.425, 4.278, 15.317], [7.892, 1.903, 12.595], [7.66, 8.576, 13.43]]}, "structure_after_r2SCAN": {"cell_angstrom": [10.5, 10.5, 29.0], "elements": "O O Si O O O O Si O O O Si O O O Si O Si Si O O O O O O O Si O Si Si O O O Si O O Si O Si O Si O O O O Si O O Si O Si O O O O Si O O Si O O Si Si O O Si Si O Si Si O O O Hf O Hf O Hf Hf Hf Hf Hf O O O O O Hf O O O O O O O Hf O Hf O Hf O Hf O O Hf O Hf O Hf O O O Hf O O O O Hf O O O O O Hf O Hf Hf O O O Hf O Hf O O O O Hf O Hf O O O O Th Gd O Gd Gd O Gd Gd O O O Gd O Th O O O O O O O", "tags": "011101100111100111110100110110010101000001100110000011000111101100001101111222121222221211121211222122211122121111222122121211211211111122222121111111111111111111111", "positions_angstrom": [[8.967, 6.445, 8.049], [10.108, 8.271, 13.909], [1.382, 3.216, 11.617], [4.957, 6.959, 9.472], [9.405, 0.626, 7.935], [8.383, 6.522, 12.034], [9.272, 4.902, 10.22], [9.169, 3.607, 6.18], [5.308, 5.463, 5.222], [5.37, 3.092, 13.154], [8.789, 10.216, 15.298], [7.148, 7.269, 12.825], [1.739, 8.913, 11.943], [7.286, 8.563, 7.813], [1.901, 3.538, 7.462], [9.238, 1.319, 11.898], [8.867, 0.736, 10.422], [2.038, 4.302, 8.867], [9.841, 10.46, 9.371], [2.84, 9.301, 9.437], [4.008, 9.13, 7.302], [3.616, 4.762, 9.094], [6.119, 5.39, 7.654], [0.86, 5.498, 8.722], [5.59, 9.496, 10.424], [1.46, 0.423, 14.805], [3.455, 10.267, 8.297], [6.736, 6.218, 13.969], [2.123, 9.896, 10.772], [6.698, 5.622, 6.102], [3.082, 10.198, 5.14], [0.812, 0.137, 10.062], [2.336, 0.606, 7.474], [9.001, 9.441, 13.864], [7.866, 4.524, 5.755], [9.565, 10.573, 12.846], [9.377, 0.523, 6.308], [7.292, 7.122, 5.746], [1.704, 3.716, 5.86], [3.676, 7.601, 5.006], [1.979, 0.696, 5.879], [10.512, 2.343, 11.846], [5.812, 7.345, 11.898], [3.804, 6.419, 7.186], [4.608, 0.813, 8.82], [6.754, 6.339, 15.625], [5.804, 1.651, 11.024], [8.884, 2.026, 5.856], [8.414, 7.812, 8.724], [9.402, 3.874, 7.765], [4.685, 5.792, 8.377], [0.396, 0.261, 5.731], [1.696, 3.2, 10.003], [2.578, 2.735, 12.607], [2.661, 4.949, 5.297], [9.754, 5.168, 8.67], [0.123, 4.007, 5.498], [9.284, 4.469, 12.964], [6.49, 2.713, 12.07], [5.254, 6.674, 16.047], [7.449, 7.567, 9.991], [7.172, 8.71, 6.179], [8.449, 4.905, 11.636], [3.421, 0.416, 11.22], [8.358, 9.813, 5.81], [4.127, 9.036, 5.685], [3.829, 6.07, 5.603], [2.122, 2.226, 5.303], [5.907, 7.908, 10.369], [4.883, 0.477, 10.419], [5.762, 9.239, 5.513], [9.589, 8.842, 9.164], [7.487, 5.007, 16.144], [0.37, 0.564, 16.42], [1.479, 4.815, 11.938], [3.882, 9.869, 22.278], [0.38, 5.988, 23.758], [2.129, 2.032, 23.382], [8.738, 8.786, 17.157], [7.377, 4.625, 22.288], [9.341, 6.126, 19.62], [2.13, 7.284, 23.386], [9.12, 6.035, 21.807], [7.382, 8.433, 23.813], [9.118, 0.784, 21.795], [0.38, 8.43, 23.809], [3.704, 10.168, 20.109], [0.379, 4.622, 22.284], [7.411, 10.266, 20.116], [0.229, 2.609, 16.609], [8.688, 2.6, 18.992], [5.633, 8.754, 21.998], [7.432, 5.124, 19.933], [2.129, 6.034, 21.803], [0.766, 7.037, 19.367], [5.598, 9.687, 19.227], [7.377, 3.18, 23.811], [7.379, 9.871, 22.279], [9.126, 3.508, 21.995], [0.207, 3.363, 18.504], [9.129, 8.754, 21.994], [0.378, 9.87, 22.28], [7.374, 0.738, 23.753], [9.372, 4.869, 17.991], [2.202, 5.864, 15.801], [0.44, 10.059, 20.12], [9.125, 2.034, 23.381], [5.628, 3.508, 21.997], [2.037, 1.072, 19.782], [5.631, 6.037, 21.805], [2.348, 2.853, 18.943], [6.787, 9.692, 17.449], [7.11, 0.998, 16.535], [8.105, 2.648, 16.305], [3.881, 0.735, 23.752], [2.131, 3.505, 21.992], [0.38, 3.178, 23.804], [9.16, 0.756, 19.72], [5.627, 0.785, 21.793], [3.88, 8.429, 23.809], [0.353, 4.681, 20.158], [2.13, 8.755, 21.994], [8.726, 7.725, 18.749], [5.631, 7.284, 23.391], [5.622, 4.81, 18.084], [5.449, 6.009, 19.659], [5.628, 2.031, 23.382], [5.888, 0.571, 15.123], [3.944, 4.704, 20.229], [0.372, 0.737, 23.751], [7.391, 3.821, 17.958], [1.955, 5.012, 17.667], [2.199, 5.57, 19.655], [0.285, 2.011, 19.98], [1.669, 0.404, 17.898], [3.516, 6.97, 19.16], [7.376, 5.988, 23.769], [9.128, 7.285, 23.39], [3.876, 3.177, 23.811], [3.88, 4.621, 22.285], [2.127, 0.782, 21.799], [3.602, 1.748, 16.228], [3.88, 5.987, 23.76], [2.41, 6.535, 13.799], [2.101, 8.625, 18.338], [1.893, 8.825, 14.221], [7.706, 7.638, 15.896], [3.616, 4.758, 13.09], [3.938, 3.394, 17.451], [5.992, 7.854, 19.416], [0.268, 6.302, 13.005], [9.347, 4.022, 15.254], [3.891, 9.599, 14.171], [2.606, 7.765, 16.221], [0.229, 8.975, 16.773], [5.104, 8.876, 15.892], [0.354, 5.602, 15.129], [3.818, 1.318, 14.235], [6.071, 2.178, 17.81], [4.218, 9.45, 17.738], [9.108, 10.792, 17.724], [7.029, 4.142, 11.408], [3.391, 4.374, 15.197], [7.903, 2.023, 12.533], [7.614, 8.754, 13.269]]}, "run_times": ["melt and quench of 2 cells with the learned potential PET-MAD, 64 runs (165 atoms): 2,091 to 6,829 s each on 4 vCPUs (AMD EPYC, Intel Xeon).", "r²SCAN relaxation in VASP, 128 runs (165 atoms): 1,042 to 4,880 s each on 16 vCPUs (AMD EPYC, Intel Xeon).", "HSE06 single point in VASP, 4 runs (165 atoms): 1,781 to 2,546 s each on 16 vCPUs (AMD EPYC)."]}